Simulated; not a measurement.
{"formula": "TaIrB3", "space_group": "Cmcm", "property": "Bader charges", "method": {"name": "r²SCAN, with Bader's analysis of the density", "program": "our DFT code", "known_error": "In our tests on over 100 crystals, our DFT code's and VASP's mean charges of an element differed by 0.01 e in the median, and by about 0.3 e at most, in perchlorates, where our DFT code's match a calculation with all the electrons."}, "notes": ["Sites are numbered by element in the order of the structure's list, and are given only where an element's atoms differ by 0.05 e or more.", "A Bader charge is not an oxidation state: in a salt it's usually smaller, and in an alloy it also counts how the atoms share the space.", "Our own script averages the atoms' charges, and gives any maximum of the density on a bond between two like atoms of a non-metal or metalloid to those atoms.", "Electrons between the atoms, as in an electride, count as an atom's unless the density has a maximum there.", "The values leave out spin–orbit coupling."], "structure": {"cell": {"a": 3.303, "b": 18.235, "c": 3.165}, "sites": [["Ta", "4c", 0, 0.0731, 0.25], ["Ir", "4c", 0, 0.7971, 0.25], ["B", "4c", 0, 0.3765, 0.25], ["B", "4c", 0, 0.4752, 0.25], ["B", "4c", 0, 0.6774, 0.25]], "relaxed_in": "r²SCAN", "starting_structure": "a calculated one from the Alexandria database"}, "values": {"mean_charges_e": {"Ta": 1.62, "Ir": -0.29, "B": -0.44}, "charges_of_unlike_sites_e": {"B1": -0.44, "B2": -0.81, "B3": -0.07}, "mean_basin_volumes_Å3": {"Ta": 11.2, "Ir": 14.4, "B": 7.3}}, "ground_state": {"method": "r²SCAN", "program": "our DFT code", "energy_above_hull_meV_per_atom": 91, "magnetic_order": "none"}, "run_times": {"this_property": ["Our DFT code, r²SCAN single point with Bader charges (10 atoms, 900 k-points): 41 s on 4 vCPUs (AMD EPYC)."]}}